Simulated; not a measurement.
{"formula": "LaCuO3", "space_group": "Pm-3m", "property": "vacancy", "of": {"defect": "O vacancy", "charge": 0}, "method": {"name": "r²SCAN supercell, relaxed in a fixed cell", "program": "dft", "known_error": "In 25 pure metals the vacancy's energy was 0.3 eV from the measured one on average and up to 1.1 eV off, and O's in twelve oxides 0.8 eV and up to 1.9; no alloy or metallic compound was checked, and of magnetic compounds only two oxides, whose O vacancies were 0.3 and 0.9 eV too high."}, "notes": ["It is in an antiferromagnetic supercell of 80 atoms that repeats every 10.9 Å.", "In the compound the chemical potential of O is at most its element's, and wherever it is lower, the vacancy costs less by as much.", "This functional tends to spread electrons that may really be localised, with a distortion and a deep level, and no starting structure was made to localise a single one.", "Only the neutral defect was calculated, though in a crystal with a gap a charged one may cost less.", "The remaining notes are on the crystal's structure and ground state.", "A real form can lie above another if it is made at high pressure or temperature. DFT can also misrank two forms, as r²SCAN puts rutile above anatase, and hcp Co above bcc.", "r²SCAN can choose the wrong magnetic order, or give one to a crystal that really has none."], "caution": "Some of these results are doubtful; see the notes after them.", "structure": {"cell": {"a": 3.841}, "sites": [["La", "1a", 0, 0, 0], ["Cu", "1b", 0.5, 0.5, 0.5], ["O", "3c", 0, 0.5, 0.5]], "relaxed_in": "r²SCAN", "starting_structure": "a measured one from the Crystallography Open Database"}, "values": {"formation_energy_with_its_atom_put_in_its_element_eV": 1.2, "the_same_with_no_atom_moved_eV": 2.35, "element_as": "O₂ molecules", "change_of_net_moment_muB": 0.0}, "ground_state": {"method": "r²SCAN", "program": "dft", "energy_above_hull_meV_per_atom": 18, "magnetic_order": "antiferromagnetic"}, "notes_on_the_results": {"notes": ["Another defect let the crystal relax to a form that is 16 meV per atom lower, so the crystal is unstable at 0 K, and these numbers are for the undistorted form.", "A magnetic order or a slight distortion makes its O atoms unlike, and this is the cheapest that was calculated.", "Relaxing moves the nearest atoms: 2 Cu by 0.14 Å inwards. The distances that shorten by 0.4 Å or more, to under 3.6 Å, are 4 O–O from 3.84 to 3.39 Å.", "The crystal's gap in r²SCAN is 0.14 eV, and the vacancy leaves 0.1 electrons in the conduction band or near it. Electrons or holes crowd the band of so small a cell, and an estimate of that, 0.02 eV, has been taken off the energy. Even so, the vacancy's energy can lie 0.5 eV from a lone one's.", "A learned potential (PET-OMat) finds the crystal itself ready to distort, which may be its own error, so DFT started from the undistorted crystal. Other minima weren't looked for, and one may be lower. Also relaxed: another O, at the same energy (its largest move is O's 0.23 Å).", "The remaining notes are on the crystal's structure and ground state.", "The crystal's relaxation began in space group P4/mmm with 5 atoms in the primitive cell, and ended within 0.03 Å of the higher symmetry of space group Pm-3m.", "The crystal lies 18 meV per atom above another structure of this formula, a measured one (COD 1551940) in space group R-3c.", "Without a U, the gap in r²SCAN of a compound with moments on an open d shell can be several times too narrow."]}, "run_times": {"this_property": ["The learned potential PET-OMat, relaxations of a supercell with a vacancy (79 atoms, 2 defect positions): 45 s on 16 vCPUs (AMD EPYC).", "r²SCAN relaxation in a fixed cell, 3 runs (16 k-points, spin-polarised): from 86 s (80 atoms, 4 steps) to 2.2 min (79 atoms, 7 steps) on 16 vCPUs (AMD EPYC), summing to 5.3 min.", "r²SCAN single point, 7 runs (79 atoms, spin-polarised): from 45 s (16 k-points) to 2.7 min (75 k-points) on 16 vCPUs (AMD EPYC), summing to 9.2 min.", "r²SCAN single point, 2 runs (10 atoms, spin-polarised): 8 s (128 k-points) and 12 s (600 k-points) on 4 vCPUs (AMD EPYC).", "Together these used 4.1 vCPU-hours.", "Its runs, timed or not, include those on the perfect crystal, but not any shared ones behind its element's energy."]}}